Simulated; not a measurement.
{"formula": "Ti6IrP2", "space_group": "P-62m", "property": "electric field gradients and quadrupole couplings", "method": {"name": "r²SCAN", "program": "dft", "known_error": "These runs use the DFT code's usual PAW data, as the ground state did."}, "notes": ["The gradients are for atoms at rest. Vzz is the tensor's principal value of largest size. A coupling is the size of eQVzz/h, for the isotope's tabulated quadrupole moment Q (Stone, IAEA, INDC(NDS)-0833, 2021). A site's number counts its element's sites in the structure's order.", "Spin–orbit coupling is left out, which can move the gradients at and beside Ir. In our tests it moved some heavy elements' by next to nothing, and Bi's in Bi₂Se₃ by over half."], "caution": "Some of these results are doubtful; see the notes after them.", "values": {"sites": {"Ti1": {"Vzz_1e21_V_per_m2": -3.58, "asymmetry": 0.46, "isotope": "49Ti", "quadrupole_coupling_size_MHz": 21.4, "highest_NQR_line_MHz": 4.48}, "Ti2": {"Vzz_1e21_V_per_m2": 2.67, "asymmetry": 0.52, "isotope": "49Ti", "quadrupole_coupling_size_MHz": 15.9, "highest_NQR_line_MHz": 3.32}, "Ir": {"Vzz_1e21_V_per_m2": 45.2, "asymmetry": 0.01, "Vzz_axis": "along c", "isotope": "191Ir", "quadrupole_coupling_size_MHz": 893, "highest_NQR_line_MHz": 446}, "P": {"Vzz_1e21_V_per_m2": 0.82, "asymmetry": 0.18}}}, "structure": {"cell": {"a": 6.903, "c": 3.359}, "sites": [["Ti", "3f", 0.4171, 0, 0], ["Ti", "3g", 0.7329, 0, 0.5], ["Ir", "1a", 0, 0, 0], ["P", "2d", "1/3", "2/3", 0.5]], "relaxed_in": "r²SCAN", "starting_structure": "a guess, made by putting other elements into a structure that a learned potential had relaxed, and scaling its cell"}, "ground_state": {"method": "r²SCAN", "program": "dft", "energy_above_hull_meV_per_atom": 91, "magnetic_order": "antiferromagnetic"}, "notes_on_the_results": {"notes": ["By Löwdin's projections in the DFT code, Ir's d orbitals hold 7.93 electrons, and dxy + dx²−y² − (dxz + dyz)/2 − dz² is +0.03, with z along the axis of Vzz. These counts move charge from anions to cations, so they compare only between sites with like neighbours, and to about 0.03 electron. A positive imbalance makes Vzz more positive, but uneven p orbitals, which aren't counted, often outweigh it.", "The gradient at Ir is less sure than the known error says.", "At Ti1, Ti2 and P, a coarser mesh of k-points may change the gradient by up to a quarter, or by 0.04 × 10²¹ V/m² where it is small.", "The gradients are those of the magnetic state, whose order, uneven filling of the orbitals or slight distortion can give a site a gradient or an asymmetry that the structure's symmetry forbids. Where it makes a site's atoms differ, the largest is given. Vzz runs from −3.58 to −3.37 at Ti1 and from +2.36 to +2.67 at Ti2. An NQR line leaves out the hyperfine field of that order, which would split it.", "The remaining notes are on the crystal's structure and ground state.", "Only some starts reach its moments, and DFT often gives such a metal moments that the real one lacks, so this one's may not be real.", "In its magnetic order, a distortion strains the crystal by up to 0.2%, which is averaged out in the structure that is given."]}, "run_times": {"this_property": ["r²SCAN single point with electric field gradients (18 atoms, 720 k-points, spin-polarised): 7.8 min on 16 vCPUs (Intel Xeon).", "r²SCAN single point with electric field gradients on a coarser k-mesh as a check (18 atoms, 300 k-points, spin-polarised): 19 min on 4 vCPUs (Intel Xeon).", "r²SCAN single point (18 atoms, 512 k-points, spin-polarised): 3.0 min on 16 vCPUs (AMD EPYC).", "Together these used 4.1 vCPU-hours."]}}